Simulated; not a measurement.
{"step": "Mo(N(CH3)2)4* → Mo(CH3NCH2)(N(CH3)2)3* + H*", "covered_by": "CO*, 11 in the cell, or 6.6 a nm²", "face": "Mo(321)", "about": "Part of a network of reactions for the thermal atomic layer deposition of Mo on itself. The slab was cut from the crystal at rev-vdW-DF2's lattice (a = 3.149 Å), and is 8.2 Å thick, with its lowest 45% of atoms held. It has narrow (110) terraces, between close-packed steps. In rev-vdW-DF2's tests of this slab with Cl, CO and an adatom, a finer k-mesh than the energies' moved an energy of adsorption by up to 0.02 eV (0.9%), a wider cell (where the site was the same) by 0.010 eV (0.5%), and more held layers by 0.007 eV (0.4%), where the percentages are of those energies' mean size.", "method": "Plane-wave PAW DFT in our DFT code. rev-vdW-DF2 made the structures and vibrations, from starts that learned potentials proposed, and r²SCAN+rVV10, optB88-vdW and RPBE are single points on those structures. optB88-vdW is close kin to rev-vdW-DF2, so their agreement shows little. RPBE has no dispersion, so it binds large fragments too weakly, to the slab and to each other. A star marks what is adsorbed. Energies are electronic, with no zero-point energy unless they say so. PET-MAD ran with D3 dispersion. The slab is Mo99, with its lowest 45 atoms held, in a cell of 1.67 nm² by 27.5 Å, with a dipole correction. Its k-mesh is 2×2 shifted for structures and 2×2 shifted for energies, which are extrapolated from a Gaussian smearing of 0.2 eV. Each energy had a search for lower electronic states. rev-vdW-DF2's also tested for a magnet, and the other methods have spin only where it found one. In a bond or a structure the slab's atoms are marked (s) and the layer's (l), and z is from the slab's highest atom under the layer alone. Atoms count as bonded within 1.22 times the sum of their covalent radii plus 0.1 Å, and hollows of different stacking aren't told apart. Wavenumbers are with the slab held still, so by the reduced mass the stretch of a bond to one of its atoms is too low, by up to about half where that atom is much the lighter. The layer is held still too, so the stretch of a heavy atom's bond to one of its light atoms can be several times too low. The layer's copies are spectators, and whatever the equation names is added to them. Every structure has that same count, which stay whole on the slab but are arranged anew, and its energy is taken against the layer alone, as its own search arranged it, which needn't be the lowest way. What is added can squeeze the spectators into the rest of a small cell, which can cost more than on a wide face at this coverage. Only a metal atom that is added, bare or in a complex, may bond to spectators, and not if one of its ligands is their like. Any other bond to one counts as another species, and so as another step. Whether such a layer would form, or last at a process's temperature, isn't tested here. Each reactant and product is at its lowest found, in a cell of its own with the whole layer. But Mo(N(CH3)2)4* was sought by landing the free molecule, so a lower form may lie behind a barrier. A path may pass through such a form, and the values still count from the given one.", "the_layer_alone_in_rev-vdW-DF2": {"copies_by_their_bonds": {"C to 4 Mo; O to 1 Mo": 5, "C to 3 Mo; O to 2 Mo": 4, "C to 2 Mo; O to 1 Mo": 1, "C to 3 Mo; O to 1 Mo": 1}}, "search": "The learned potential PET-MAD began 18 scans and 40 guesses with the bonds half made, tried tops in 64 further arrangements of the spectators, and refined the lowest. A further search put DFT's top on the clean face among the spectators. DFT tried only the lowest few paths, and a lower one may exist. Moves between sites, of the spectators too, are taken to be faster than the step.", "known_errors": ["Against 15 barriers of small molecules on Ru, Rh, Ir and NiAl, derived from measurements (three are those of functionals that match molecular beams, one of them RPBE), the mean absolute error was 0.41 eV (46% of the mean size) in rev-vdW-DF2, 0.50 (55%) in r²SCAN+rVV10, 0.35 (39%) in optB88-vdW and 0.16 (18%) in RPBE. On average rev-vdW-DF2 put the 7 from the gas 0.56 eV (77%) too low, the 5 splittings on the surface 0.29 eV (31%) too low and the 3 recombinations 0.28 eV (22%) too high. In rev-vdW-DF2, 29 differences between them of over 0.2 eV (0.87 on average) were 58% off, and 86% had the right sign. So rev-vdW-DF2 missed our pass mark (0.2 eV and 25%, with differences under 50% off and 85% right in sign). RPBE met it. Trends between faces are barely tested. No measured case had a halogen, a precursor or a large ligand, or was on Mo or a silicide.", "In all 26 whole reactions that were checked against tabulated enthalpies (of metal halides, carbonyls and RuO₄), all four methods put the way from the gaseous precursor to the film too far uphill, by a mean 1.6 to 1.9 eV a molecule (47% to 57% of the mean size). Their spread doesn't show this error, and how it's shared among the steps is unknown.", "That check is of clean faces. Among spectators only two values were checked, water's binding among O on Ru and CO's barrier to burning among O on Rh (with 0.44 of a layer, against the measured 0.5), and the mean absolute error was 0.18 eV (20% of the mean size) in rev-vdW-DF2, 0.33 (37%) in r²SCAN+rVV10, 0.18 (21%) in optB88-vdW and 0.27 (30%) in RPBE. These are too few for a pass.", "A lower arrangement may exist. A fragment that is no step's reactant has seldom had such a start.", "Of 161 random states and tops on covered faces, a search twice as long from another seed found one lower by over 0.1 eV for 29 (18%), by 1.12 eV at most, and only a higher one for 25. It found one for 1 of the 2 that had none.", "In 14 random cases with no spin in the narrower cells, VASP's r²SCAN+rVV10 gave the saddles' heights over their two ends within 0.008 eV of this program's on average (1.0% of their mean size), and 0.04 eV at worst."], "outcome": "The top is a saddle that was converged on DFT's forces, with a negative curvature along its mode. DFT relaxations from its two sides gave the structures before and after it. Those could stop at 0.05 eV/Å, so either may be a shelf and no true minimum.", "top_above_the_reactants_eV": {"covered": {"rev-vdW-DF2": 0.66, "r²SCAN+rVV10": 0.88, "optB88-vdW": 0.72, "RPBE": 0.57, "range": "0.31 eV, 44% of their mean size (0.22 eV without RPBE)"}, "clean": {"rev-vdW-DF2": 0.48, "r²SCAN+rVV10": 0.54, "optB88-vdW": 0.52, "RPBE": 0.57}}, "top_above_the_free_molecule_eV": {"covered": {"rev-vdW-DF2": -2.39, "r²SCAN+rVV10": -2.42, "optB88-vdW": -2.49, "RPBE": 1.27, "range": "3.76 eV, 175% of their mean size (0.10 eV without RPBE)", "signs": "differ, but only by RPBE's"}, "clean": {"rev-vdW-DF2": -3.83, "r²SCAN+rVV10": -4.27, "optB88-vdW": -3.74, "RPBE": -0.37}}, "rise_of_the_top_from_the_clean_face_eV": {"rev-vdW-DF2": 1.44, "r²SCAN+rVV10": 1.85, "optB88-vdW": 1.25, "RPBE": 1.65, "range": "0.60 eV, 39% of their mean size (0.60 eV without RPBE)", "signs": "agree"}, "entrance": "PET-MAD pressed the molecule through the layer onto the slab and lifted it off in several ways, and DFT relaxed only the highest point of the lowest one or two, with the height of its centre held and springs that keep its bonds from stretching far, which can raise it. A point whose layer then moved by over 0.8 Å is passed over, so the easiest way in may be lower. It lay 3.6 Å from the slab, and at -0.98 eV against the free molecule in rev-vdW-DF2. So no clear barrier over the gas was seen, but the potential may hide one further in.", "rates": {"about": "By transition-state theory, at kT/h over the highest in free energy of the top and the two sides, with no tunnelling, diffusion or count of equivalent paths. Where two fragments meet, a constant is per site, and is to be multiplied by both coverages. The adsorbate's atoms vibrate harmonically on a rigid slab, with imaginary modes and those under 50 cm⁻¹ raised to that, which understates the entropy of what is loosely bound. They leave out the layer's own vibrations and the entropy of its arrangements. The products apart have no energy here, so no rise to them is counted.", "°C": [200, 300, 400], "forward": {"rev-vdW-DF2_zero_point_change_to_the_top_eV": -0.19, "rev-vdW-DF2_prefactor_over_the_top_at_300_°C_per_s": "5.8e+12", "log10_rate_constant_per_s": {"rev-vdW-DF2": [7.6, 8.6, 9.2], "r²SCAN+rVV10": [5.4, 6.7, 7.6], "optB88-vdW": [7.1, 8.1, 8.9], "RPBE": [8.6, 9.4, 9.9], "range": [3.2, 2.7, 2.3], "range_without_RPBE": [2.2, 1.9, 1.6]}}, "from_the_gas": {"about": "Of an ideal gas that is trapped at every collision, and then either leaves or takes this step, on 15 sites a nm². It assumes a free way to where the path begins, which may be a ready hole in the layer, so the real chance may be orders of magnitude lower.", "collisions_per_site_and_s_at_10_Pa": [4900.0, 4400.0, 4100.0], "log10_chance_per_collision_if_the_way_in_is_free": {"rev-vdW-DF2": [0.0, 0.0, 0.0], "r²SCAN+rVV10": [0.0, 0.0, 0.0], "optB88-vdW": [0.0, 0.0, 0.0], "RPBE": [-23.4, -21.1, -19.4], "range": [23.4, 21.1, 19.4], "range_without_RPBE": [0.0, 0.0, 0.0]}}}, "in_rev-vdW-DF2": {"apart": {"Mo(N(CH3)2)4*": "Mo to 3 Mo; N to 1 Mo (×3)"}, "along_the_path": {"before": {"eV_against_the_top_on_the_structures_mesh": -0.5, "parting_C7–H10_Å": 1.1, "bonded": "Mo to 3 Mo; N to 1 Mo (×3)"}, "top": {"eV_against_the_top_on_the_structures_mesh": 0.0, "parting_C7–H10_Å": 1.57, "bonded": "Mo to 3 Mo; N to 1 Mo (×3); C to 1 Mo; H to 1 Mo"}, "after": {"eV_against_the_top_on_the_structures_mesh": -0.31, "parting_C7–H10_Å": 2.32, "bonded": "Mo to 3 Mo; N to 1 Mo (×3); C to 1 Mo; H to 3 Mo"}}, "at_the_top": {"bonds_to_the_slab_Å": {"Mo1–Mo(s)": [2.71, 2.82, 3.04], "N6–Mo(s)": [2.17], "C7–Mo(s)": [2.29], "H10–Mo(s)": [1.86], "N15–Mo(s)": [2.29], "N24–Mo(s)": [2.2]}, "own_bonds_Å": {"Mo1–N6": 2.04, "C2–N6": 1.48, "N6–C7": 1.42, "Mo1–N15": 2.07, "C11–N15": 1.47, "N15–C16": 1.47, "Mo1–N24": 2.1, "C20–N24": 1.47, "N24–C25": 1.48, "Mo1–N33": 2.04, "C29–N33": 1.46, "N33–C34": 1.46}, "bader_charge_e": -0.22, "bader_charges_e": {"Mo1": 1.45, "C2": 0.31, "N6": -1.12, "C7": 0.17, "C11": 0.27, "N15": -1.11, "C16": 0.28, "C20": 0.27, "N24": -1.08, "C25": 0.29, "C29": 0.34, "N33": -1.03, "C34": 0.32}, "work_function_eV": {"the_layer_alone": 5.54, "with_it": 4.25}, "wavenumbers_cm-1": "917i 62 72 93 103 108 129 136 142 159 179 190 199 203 209 225 231 233 245 248 256 274 283 295 302 315 326 332 360 372 375 402 478 481 497 513 528 536 536 576 877 885 887 911 917 988 988 1022 1026 1030 1046 1048 1073 1077 1083 1085 1093 1095 1109 1116 1163 1168 1179 1206 1210 1326 1346 1356 1365 1378 1380 1384 1389 1396 1407 1408 1412 1413 1429 1430 1433 1440 1444 1451 1457 1458 1462 1465 2704 2739 2764 2861 2869 2878 2904 2910 2911 2913 2937 2944 2962 2965 3004 3010 3020 3040 3043 3050 3050 3072 3094", "to_the_nearest_spectators_Å": ["H9–O(l) 2.10", "H26–O(l) 2.17", "H18–O(l) 2.23"], "structure_Å": "Mo1 0.00 0.00 1.96; C2 1.90 2.20 2.95; H3 1.60 2.58 3.93; H4 2.51 1.30 3.08; H5 2.52 2.97 2.47; N6 0.72 1.91 2.12; C7 -0.06 3.03 1.72; H8 -1.14 2.96 1.87; H9 0.36 3.99 2.04; H10 -0.14 3.45 0.20; C11 2.76 -1.02 1.61; H12 3.44 -1.79 1.21; H13 2.92 -0.94 2.70; H14 3.03 -0.03 1.19; N15 1.37 -1.40 1.29; C16 1.11 -2.68 1.95; H17 1.55 -2.71 2.97; H18 0.04 -2.91 1.99; H19 1.58 -3.50 1.36; C20 -2.63 -1.43 2.23; H21 -3.71 -1.52 1.94; H22 -2.07 -2.22 1.69; H23 -2.62 -1.65 3.31; N24 -2.10 -0.09 1.94; C25 -2.74 0.87 2.87; H26 -3.79 1.03 2.57; H27 -2.24 1.84 2.85; H28 -2.71 0.47 3.90; C29 -0.19 1.07 4.93; H30 -0.30 2.03 4.43; H31 0.66 1.13 5.64; H32 -1.10 0.92 5.55; N33 -0.01 -0.03 3.99; C34 -0.25 -1.28 4.70; H35 -1.22 -1.27 5.24; H36 -0.26 -2.15 4.03; H37 0.54 -1.46 5.46; Mo(s) 0.56 -1.09 -0.82; Mo(s) -1.65 0.53 -0.13; Mo(s) 0.74 1.83 -0.05; O(l) 2.06 4.73 1.04; O(l) -5.21 0.50 1.02; O(l) -0.79 -4.77 1.08"}}, "notes": ["In RPBE the reactant lies above the free molecule at this structure, so barriers and rates from that state mean little there."], "doubts": ["Some of these results are doubtful; see the notes after them."], "notes_on_the_results": {"doubts": ["In rev-vdW-DF2 1 of 4 starts of Mo(N(CH3)2)4* on the clean face didn't stay as they were. The lowest of those became Mo(N(CH3)2)2* + 2 N(CH3)2*, 1.67 eV below the given state, which may be short-lived."]}, "run_times": ["a search for a fragment's layers with the learned potential PET-MAD (161 atoms): 7,889 s on 16 vCPUs (Intel Xeon).", "anneals by molecular dynamics, and relaxations with a learned potential, and not DFT (121 atoms): 131 s on one shared H100.", "relaxations with a learned potential, and not DFT (121 atoms): 2 s on one shared H100.", "rev-vdW-DF2 relaxation of a slab in our DFT code, 4 runs (121 atoms): 196 to 628 s each on 16 vCPUs (AMD EPYC, Intel Xeon).", "rev-vdW-DF2 single point on a slab in our DFT code, with a search for lower electronic states, 4 runs (121 to 158 atoms): 63 to 1,712 s each on 16 vCPUs (AMD EPYC, Intel Xeon).", "a search for a fragment's poses with the learned potential PET-MAD (136 atoms): 3,778 s on 16 vCPUs (Intel Xeon).", "a search for a step's saddles with the learned potential PET-MAD, 3 runs (136 to 158 atoms): 1,365 to 4,552 s each on 16 vCPUs (AMD EPYC, Intel Xeon).", "a search for a fragment's poses among spectators with the learned potential PET-MAD (158 atoms): 3,449 s on 16 vCPUs (Intel Xeon).", "rev-vdW-DF2 search for a saddle and its ends in our DFT code, with the learned potential PET-MAD choosing the steps, 3 runs (158 atoms): 1,589 to 2,739 s each on 16 vCPUs (AMD EPYC, Intel Xeon).", "r²SCAN+rVV10 single point on a slab in our DFT code, with a search for lower electronic states, 2 runs (121 to 158 atoms): 292 to 1,066 s each on 16 vCPUs (AMD EPYC, Intel Xeon).", "optB88-vdW single point on a slab in our DFT code, with a search for lower electronic states, 2 runs (121 to 158 atoms): 170 to 190 s each on 16 vCPUs (Intel Xeon).", "RPBE single point on a slab in our DFT code, with a search for lower electronic states, 2 runs (121 to 158 atoms): 60 to 72 s each on 16 vCPUs (AMD EPYC).", "rev-vdW-DF2 force constants of an adsorbate by finite differences in our DFT code, 7 runs (158 atoms): 1,297 to 5,173 s each on 16 vCPUs (AMD EPYC, Intel Xeon)."]}